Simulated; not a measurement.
{"formula": "Nb2Pd", "space_group": "Fmmm", "property": "electric field gradients and quadrupole couplings", "method": {"name": "r²SCAN", "program": "our DFT code", "known_error": "In our tests on 74 crystals, 83 quadrupole couplings of various elements lay typically 10% from the measured ones, and within 25% four times in five, though small ones can be far off."}, "notes": ["The gradients are for atoms at rest. Vzz is the tensor's principal value of largest size. A coupling is the size of eQVzz/h, for the isotope's tabulated quadrupole moment Q (Stone, IAEA, INDC(NDS)-0833, 2021).", "The gradient at Pd is what is left of large parts that cancel. In our repeats of gradients over 0.3 × 10²¹ V/m² that passed our other checks, our DFT code's and VASP's sizes differed by over a quarter at 3 of 36 sites of Pd and 12 of 55 of Pt."], "caution": "Some of these results are doubtful; see the notes after them.", "values": {"sites": {"Nb": {"Vzz_1e21_V_per_m2": 3.73, "asymmetry": 0.66, "Vzz_axis": "along b", "isotope": "93Nb", "quadrupole_coupling_size_MHz": 28.9, "highest_NQR_line_MHz": 4.64}, "Pd": {"Vzz_1e21_V_per_m2": -2.92, "asymmetry": 0.01, "isotope": "105Pd", "quadrupole_coupling_size_MHz": 46.6, "highest_NQR_line_MHz": 14.0}}}, "structure": {"cell": {"a": 3.603, "b": 4.281, "c": 13.051}, "sites": [["Nb", "8i", 0, 0, 0.3375], ["Pd", "4a", 0, 0, 0]], "relaxed_in": "r²SCAN", "starting_structure": "a calculated one from the Materials Project"}, "ground_state": {"method": "r²SCAN", "program": "our DFT code", "energy_above_hull_meV_per_atom": 0, "magnetic_order": "none"}, "notes_on_the_results": {"notes": ["By Löwdin's projections, Nb's d orbitals hold 4.30 electrons, and dxy + dx²−y² − (dxz + dyz)/2 − dz² is −0.10, with z along the axis of Vzz. These counts move charge from anions to cations, so they compare only between sites with like neighbours, and to about 0.03 electron. A positive imbalance makes Vzz more positive, but uneven p orbitals, which aren't counted, often outweigh it.", "At Pd, a coarser mesh of k-points may change the gradient by up to a quarter, or by 0.04 × 10²¹ V/m² where it is small."]}, "run_times": {"this_property": ["Our DFT code, r²SCAN single point with electric field gradients, 2 runs (3 atoms): 7 s (9,000 k-points) and 17 s (24,696 k-points) on 16 vCPUs (AMD EPYC).", "Our DFT code, r²SCAN single point (3 atoms, 4,608 k-points): 21 s on 4 vCPUs (AMD EPYC).", "Together these used 7.8 vCPU-minutes."]}}